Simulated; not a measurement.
{"formula": "MnV5O12", "space_group": "C2", "property": "a calculation that gave no result", "of": {"calculation": "a fit to the energies of spin orders", "settings": {"transition": "Curie"}}, "method": {"name": "a fit to the energies of spin orders, for the crystal as relaxed in r²SCAN+U (U = 1.7 eV on Mn and 1 eV on V)", "program": "The DFT code for the ground state"}, "notes": ["The remaining notes are on the crystal's structure and ground state.", "In our tests on oxides, the gap in r²SCAN with a U missed measured ones by 0.5 eV on average, and was about as often too wide as too narrow.", "r²SCAN+U can choose the wrong magnetic order, or give one to a crystal that really has none."], "structure": {"cell": {"a": 10.031, "b": 9.048, "c": 5.798, "beta": 110.53}, "sites": [["Mn", "2a", 0, -0.0004, 0], ["V", "2b", 0, 0.8233, 0.5], ["V", "4c", 0.2002, 0.4991, 0.4878], ["V", "4c", 0.2039, 0.3204, 0.9957], ["O", "4c", 0.1157, 0.8369, 0.8742], ["O", "4c", 0.1185, 0.9878, 0.4044], ["O", "4c", 0.134, 0.4177, 0.1924], ["O", "4c", 0.1391, 0.671, 0.4728], ["O", "4c", 0.1432, 0.3972, 0.6974], ["O", "4c", 0.1539, 0.1462, 0.9825]], "relaxed_in": "r²SCAN+U (U = 1.7 eV on Mn and 1 eV on V)", "starting_structure": "a calculated one from the Alexandria database"}, "ground_state": {"method": "r²SCAN+U", "program": "dft", "energy_above_hull_meV_per_atom": 40, "magnetic_order": "ferromagnetic"}, "notes_on_the_results": {"notes": ["The calculation in r²SCAN+U (U = 1.7 eV on Mn and 1 eV on V) gave no ordering temperature. The couplings were to be fitted to the energies of collinear orders. 13 runs were made, in cells of up to 36 atoms, of which 9 are left out, for moments that changed their sizes or directions. The k-meshes have 40 to 75 points. That leaves too few to fix the couplings, so there are no values. Spins that turn over or change size with their order don't follow a Heisenberg model."]}, "run_times": {"this_calculation": ["r²SCAN+U single point, 13 runs (spin-polarised): from 12 s (18 atoms, 75 k-points) to 62 s (36 atoms, 45 k-points) on 16 vCPUs (AMD EPYC), summing to 7.2 min."]}}